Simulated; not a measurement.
{"series": "Ions by the loss of CO from FeClₙ(CO)3, in the gas", "what_changes": "the number of Cl ligands, n", "about": "These values are gathered from the members' own records, and the series may have further members that aren't given here. A pair of members is compared in the methods that have both. The methods disagree on it if two put it in opposite orders, each by more than any stated margin, and it's otherwise too close to tell if one is within that margin. Signs are counted likewise. A percentage is null where the mean size is within the margin. Agreement between methods doesn't show that they're right.", "quantities": [{"quantity": "the threshold at 0 K of dissociative ionisation, in eV", "methods_and_checks": ["A threshold is the least energy that an electron has to bring for the parts at rest, with no barrier or resonance calculated, and a negative one means that the step gives out energy. Single points in PySCF, in a triple-zeta basis with diffuse functions (quadruple zeta for CCSD(T)), on ωB97X-D3(BJ) structures, with a shared spin–orbit shift and, unless the value is vertical, zero-point energy. A member may never have been made. Each ion has the lowest form that any start reached. Other isomers weren't searched for, and may lie lower. The check that follows covers only the members that are marked as within it. On 16 measured thresholds of dissociative ionisation (of halomethanes, three hydrides and three carbonyls), ωB97M-V is off by a mean of 0.25 eV (2.1%), which passes the limit of 3% that was set beforehand, as do its trends."], "members": [{"member": "e⁻ + Fe(CO)3 → Fe(CO)2⁺ + CO + 2 e⁻", "note": "ωB97M-V is 0.60 eV from CCSD(T) for this value, so the main value is unsure. CCSD(T) is unsure, since its triples move it by 1.05 eV for this value. Its own record has more doubts.", "ωB97M-V": 7.41, "PBE0-D3(BJ)": 7.91, "r²SCAN-D4": 8.82, "B2GP-PLYP-D3(BJ)": 8.17, "CCSD(T)": 8.01}, {"member": "e⁻ + FeCl(CO)3 → FeCl(CO)2⁺ + CO + 2 e⁻", "note": "The methods disagree on the spin of FeCl(CO)3: the quartet is lower in ωB97M-V, by up to 0.09 eV. The relaxed FeCl(CO)3 is taken as the doublet in every method. ωB97M-V is 0.47 eV from CCSD(T) for this value, so the main value is unsure. Its own record has more doubts.", "ωB97M-V": 8.2, "PBE0-D3(BJ)": 8.61, "r²SCAN-D4": 9.52, "B2GP-PLYP-D3(BJ)": 9.14, "CCSD(T)": 8.67}, {"member": "e⁻ + FeCl2(CO)3 → FeCl2(CO)2⁺ + CO + 2 e⁻", "note": "The methods disagree on the spin of FeCl2(CO)3: the triplet is lower in r²SCAN-D4, by up to 0.37 eV. The relaxed FeCl2(CO)3 is taken as the quintet in every method. The methods disagree on the spin of FeCl2(CO)3: the singlet is lower in r²SCAN-D4, by up to 0.57 eV. The relaxed FeCl2(CO)3 is taken as the quintet in every method. Its own record has more doubts.", "ωB97M-V": 9.33, "PBE0-D3(BJ)": 9.15, "r²SCAN-D4": 8.93, "B2GP-PLYP-D3(BJ)": 9.2}], "agreement": {"margin": 0.05, "all methods": {"on_each_member's_sign": {"agree": 3, "disagree": 0}, "on_each_pair's_order": {"agree": 2, "disagree": 1}}, "PBE0-D3(BJ) against ωB97M-V": {"on_each_member's_sign": {"agree": 3, "disagree": 0}, "on_each_pair's_order": {"agree": 3, "disagree": 0}, "mean_difference": 0.243, "mean_absolute_difference_as_percent_of_the_mean_size": 4.4, "mean_absolute_difference_in_changes_between_members_as_percent_of_their_mean_size": 35.4}, "r²SCAN-D4 against ωB97M-V": {"on_each_member's_sign": {"agree": 3, "disagree": 0}, "on_each_pair's_order": {"agree": 2, "disagree": 1}, "mean_difference": 0.777, "mean_absolute_difference_as_percent_of_the_mean_size": 12.6, "mean_absolute_difference_in_changes_between_members_as_percent_of_their_mean_size": 94.3}, "B2GP-PLYP-D3(BJ) against ωB97M-V": {"on_each_member's_sign": {"agree": 3, "disagree": 0}, "on_each_pair's_order": {"agree": 3, "disagree": 0}, "mean_difference": 0.523, "mean_absolute_difference_as_percent_of_the_mean_size": 7.3, "mean_absolute_difference_in_changes_between_members_as_percent_of_their_mean_size": 55.7}, "CCSD(T) against ωB97M-V": {"on_each_member's_sign": {"agree": 2, "disagree": 0}, "on_each_pair's_order": {"agree": 1, "disagree": 0}, "mean_difference": 0.535, "mean_absolute_difference_as_percent_of_the_mean_size": 6.9, "mean_absolute_difference_in_changes_between_members_as_percent_of_their_mean_size": 16.5}}}, {"quantity": "the threshold at 0 K of dissociative attachment, with the electron on what remains, in eV", "methods_and_checks": ["A threshold is the least energy that an electron has to bring for the parts at rest, with no barrier or resonance calculated, and a negative one means that the step gives out energy. Single points in PySCF, in a triple-zeta basis with diffuse functions (quadruple zeta for CCSD(T)), on ωB97X-D3(BJ) structures, with a shared spin–orbit shift and, unless the value is vertical, zero-point energy. A member may never have been made. Each ion has the lowest form that any start reached. Other isomers weren't searched for, and may lie lower. Thresholds of attachment aren't checked against measurements."], "members": [{"member": "e⁻ + Fe(CO)3 → Fe(CO)2⁻ + CO", "note": "The methods disagree on the spin of Fe(CO)2⁻: the quartet is lower in r²SCAN-D4, by up to 0.31 eV. The relaxed Fe(CO)2⁻ is taken as the doublet in every method. In the reference determinant of CCSD(T), Fe(CO)3 is a mixture of spins (⟨S²⟩ is 2.20, against 2.00 for a pure triplet), which makes CCSD(T) and B2GP-PLYP-D3(BJ) less sure. Its own record has more doubts.", "ωB97M-V": 0.26, "PBE0-D3(BJ)": 0.47, "r²SCAN-D4": 0.96, "B2GP-PLYP-D3(BJ)": 1.19, "CCSD(T)": 0.52}, {"member": "e⁻ + FeCl(CO)3 → FeCl(CO)2⁻ + CO", "note": "The methods disagree on the spin of FeCl(CO)3: the quartet is lower in ωB97M-V, by up to 0.09 eV. The relaxed FeCl(CO)3 is taken as the doublet in every method. The double hybrid lies 0.80 eV outside the other functionals' range for this value. Either side may be wrong, as where one determinant describes a species badly. Its own record has more doubts.", "ωB97M-V": -1.31, "PBE0-D3(BJ)": -1.32, "r²SCAN-D4": -1.27, "B2GP-PLYP-D3(BJ)": -0.47, "CCSD(T)": -1.25}, {"member": "e⁻ + FeCl2(CO)3 → FeCl2(CO)2⁻ + CO", "note": "The methods disagree on the spin of FeCl2(CO)3: the triplet is lower in r²SCAN-D4, by up to 0.37 eV. The relaxed FeCl2(CO)3 is taken as the quintet in every method. The methods disagree on the spin of FeCl2(CO)3: the singlet is lower in r²SCAN-D4, by up to 0.57 eV. The relaxed FeCl2(CO)3 is taken as the quintet in every method. Its own record has more doubts.", "ωB97M-V": -2.19, "PBE0-D3(BJ)": -2.43, "r²SCAN-D4": -2.88, "B2GP-PLYP-D3(BJ)": -2.43}], "agreement": {"margin": 0.05, "all methods": {"on_each_member's_sign": {"agree": 3, "disagree": 0}, "on_each_pair's_order": {"agree": 3, "disagree": 0}}, "PBE0-D3(BJ) against ωB97M-V": {"on_each_member's_sign": {"agree": 3, "disagree": 0}, "on_each_pair's_order": {"agree": 3, "disagree": 0}, "mean_difference": -0.0133, "mean_absolute_difference_as_percent_of_the_mean_size": 12.2, "mean_absolute_difference_in_changes_between_members_as_percent_of_their_mean_size": 18.4}, "r²SCAN-D4 against ωB97M-V": {"on_each_member's_sign": {"agree": 3, "disagree": 0}, "on_each_pair's_order": {"agree": 3, "disagree": 0}, "mean_difference": 0.0167, "mean_absolute_difference_as_percent_of_the_mean_size": 38.0, "mean_absolute_difference_in_changes_between_members_as_percent_of_their_mean_size": 56.7}, "B2GP-PLYP-D3(BJ) against ωB97M-V": {"on_each_member's_sign": {"agree": 3, "disagree": 0}, "on_each_pair's_order": {"agree": 3, "disagree": 0}, "mean_difference": 0.51, "mean_absolute_difference_as_percent_of_the_mean_size": 53.5, "mean_absolute_difference_in_changes_between_members_as_percent_of_their_mean_size": 47.8}, "CCSD(T) against ωB97M-V": {"on_each_member's_sign": {"agree": 2, "disagree": 0}, "on_each_pair's_order": {"agree": 1, "disagree": 0}, "mean_difference": 0.16, "mean_absolute_difference_as_percent_of_the_mean_size": 20.4, "mean_absolute_difference_in_changes_between_members_as_percent_of_their_mean_size": 12.7}}}]}